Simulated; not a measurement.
{"formula": "Fe3Co", "space_group": "P4/mmm", "property": "Bader charges", "method": {"name": "r²SCAN, with Bader's analysis of the density", "program": "our DFT code", "known_error": "In our tests on over 100 crystals, our DFT code's and VASP's mean charges of an element differed by 0.01 e in the median, and by about 0.3 e at most, in perchlorates, where our DFT code's match a calculation with all the electrons."}, "notes": ["Sites are numbered by element in the order of the structure's list, and are given only where an element's atoms differ by 0.05 e or more.", "A Bader charge is not an oxidation state: in a salt it's usually smaller, and in an alloy it also counts how the atoms share the space.", "Our own script averages the atoms' charges, and gives any maximum of the density on a bond between two like atoms of a non-metal or metalloid to those atoms.", "Electrons between the atoms, as in an electride, count as an atom's unless the density has a maximum there.", "The remaining notes are on the crystal's structure and ground state.", "r²SCAN puts the magnetic metals Cr, Fe and Co too low in energy beside many of their compounds, so one that has been made can seem unstable, most of all where that element is among its competing phases.", "r²SCAN can give a metal moments that are too large, or that the real one lacks, and can choose the wrong order."], "values": {"mean_charges_e": {"Fe": 0.09, "Co": -0.26}, "charges_of_unlike_sites_e": {"Fe1": -0.01, "Fe2": 0.13}, "mean_basin_volumes_Å3": {"Fe": 11.3, "Co": 12.0}}, "structure": {"cell": {"a": 4.022, "c": 2.834}, "sites": [["Fe", "1a", 0, 0, 0], ["Fe", "2e", 0, 0.5, 0.5], ["Co", "1c", 0.5, 0.5, 0]], "relaxed_in": "r²SCAN", "starting_structure": "a calculated one from the Materials Project"}, "ground_state": {"method": "r²SCAN", "program": "our DFT code", "energy_above_hull_meV_per_atom": 5, "magnetic_order": "ferromagnetic"}, "run_times": {"this_property": ["Our DFT code, r²SCAN single point with Bader charges (4 atoms, 4,608 k-points, spin-polarised): 71 s on 4 vCPUs (AMD EPYC)."]}}